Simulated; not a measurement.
{"subject": "Segregation of Ta to the coincidence interface of Cu(111) with Ta-terminated WC-type TaN(0001)", "series": ["Guests at the coincidence interface of Cu(111) with Ta-terminated WC-type TaN(0001), in which the guest changes", "Ta at the interfaces of Cu (fcc), in which the other material or the faces that meet changes"], "method": "Plane-wave PAW r²SCAN, at a cutoff of 510 eV, with no spin–orbit coupling, zero-point energy or entropy. The periodic cell has 147 sites and one guest for every 0.66 nm² of the interface, 8.8 Å from its images. Its size is fixed, and its second interface, whose atoms are held, is 14.7 Å away across the Cu. The learned potential PET-MAD proposed forms at the interface from 19 starts. r²SCAN relaxed 6 of those forms, mostly the likeliest to be lowest. The perfect crystal, in a cell of 108 sites, was searched likewise. The starts had the guest both on sites and in holes, and an atom that it replaces goes to the perfect crystal. A guest beside a vacancy wasn't tried, and a large one may lie lower there. Nor was it tried on the sites of the TaN or inside that, where it may lie lower. Relaxations ran to 0.015 eV/Å, looser than the program's default, on 6 k-points with a Gaussian smearing of 0.25 eV. Each energy is a single point on 33 k-points, at a smearing of 0.15 eV, with a search for lower electronic states, extrapolated to no smearing. In those the program solves a few k-points and interpolates to the rest, which isn't its default, and the search's trials take a coarser mesh. The other cells' meshes are about as dense. The other methods are such single points on r²SCAN's lowest structures, scaled to their own volume of Cu: PBEsol (480 eV, lengths × 0.9964) and RPBE (480 eV, lengths × 1.0269). Neighbours are an element's atoms up to 1.25 times as far as its nearest. A Bader charge is left out where the program warned that the basins are ill-defined. A segregation energy is a form's energy less that of the guest's lowest form in the perfect crystal, so a negative one means that the interface binds it. Whether the guest would dissolve or precipitate isn't tested.", "known_errors": "In our tests on 6 cases at interfaces, twice the area moved the lowest segregation energy by 0.04 eV on average (8% of the mean size, and at most 0.11 eV), and the change in the work of separation by 0.07 eV on average (8% of the mean size, and at most 0.18 eV). Harder searches on other potentials found a form over 0.05 eV lower, in the bulk or at the interface, in none of 20 random cases, and on the faces in 4 of 20. None of those tests had a compound wire or SiO2. ", "lab_check": "Too few measurements could be compared to pass or fail our segregation energies at interfaces. Against the only one, a loosely measured enthalpy at Al's interface with Al₂O₃, r²SCAN bound the guest too weakly, by 57% of the measured size.", "clean_interface": {"method": "r²SCAN", "surface_cells_of_wire_and_partner": [4, 3], "angle_between_their_shortest_lattice_vectors_deg": 30.0, "wire_strain_percent": 0, "partner_principal_strains_percent": [-0.6, -0.6], "wire_thickness_A": 14.7, "partner_thickness_A": 11.0, "wire_atoms_in_a_full_layer": 12, "wire_atoms_added_at_the_interface": 0, "wires_outer_layers": [{"atoms": 12, "spacing_from_the_partners_first_layer_A": 2.31}], "pairs_across_the_interface": {"Cu-N": {"shortest_A": 3.84}, "Cu-Ta": {"shortest_A": 2.54, "within_3.62_A": {"pairs_per_nm2": 54.2, "mean_A": 2.9}}}, "work_of_separation_J_m2": 3.86, "work_of_parting_one_layer_within_the_wire_J_m2": 3.1, "found_by": "learned potentials' searches over translations and the number of the wire's atoms, with the lowest forms relaxed in r²SCAN. The orientation and termination were chosen, and the interface was kept sharp."}, "in_the_perfect_crystal": [{"form": "in place of Cu", "r²SCAN": {"site_without_the_guest": {"neighbours": "12 Cu at a mean 2.53 Å", "Voronoi_volume_A3": 11.4}, "guest_to_neighbours_A": {"Cu": [2.59, 2.59, 2.59, 2.59, 2.59, 2.59, 2.59, 2.59, 2.59, 2.59, 2.59, 2.59]}, "guest_Voronoi_volume_A3": 12.3, "largest_move_of_the_host_A": 0.06, "guest_Bader_charge_e": 1.17, "guest_Hirshfeld_moment_muB": 0.0}, "PBEsol": {"guest_Hirshfeld_moment_muB": 0.0}, "RPBE": {"guest_Hirshfeld_moment_muB": 0.0}}], "at_the_interface": [{"form": "in place of Cu, 1.2 Å from the plane (the roomiest site)", "such_places_per_nm2": 13.55, "r²SCAN": {"site_without_the_guest": {"neighbours": "9 Cu at a mean 2.54 Å and 3 Ta at a mean 2.93 Å", "Voronoi_volume_A3": 12.6}, "guest_to_neighbours_A": {"Cu": [2.48, 2.55, 2.61, 2.63, 2.63, 2.63, 2.64, 2.66, 2.67], "Ta": [2.62, 3.14, 3.19]}, "guest_Voronoi_volume_A3": 13.6, "largest_move_of_the_host_A": 0.18, "guest_Bader_charge_e": 0.87, "guest_Hirshfeld_moment_muB": 0.0, "segregation_energy_eV": -0.66}, "PBEsol": {"guest_Hirshfeld_moment_muB": 0.0}, "RPBE": {"guest_Hirshfeld_moment_muB": 0.0}}, {"form": "in place of Cu, 3.2 Å from the plane (the tightest site)", "such_places_per_nm2": 4.52, "r²SCAN": {"site_without_the_guest": {"neighbours": "12 Cu at a mean 2.53 Å", "Voronoi_volume_A3": 11.5}, "guest_to_neighbours_A": {"Cu": [2.56, 2.56, 2.56, 2.6, 2.6, 2.6, 2.61, 2.61, 2.61, 2.61, 2.61, 2.61]}, "guest_Voronoi_volume_A3": 12.3, "largest_move_of_the_host_A": 0.08, "guest_Bader_charge_e": 1.17, "guest_Hirshfeld_moment_muB": 0.0, "segregation_energy_eV": -0.23}}, {"form": "in place of Cu, 1.1 Å from the plane", "such_places_per_nm2": 4.52, "r²SCAN": {"site_without_the_guest": {"neighbours": "9 Cu at a mean 2.54 Å and 3 Ta at a mean 2.82 Å", "Voronoi_volume_A3": 12.3}, "guest_to_neighbours_A": {"Cu": [2.47, 2.52, 2.53, 2.62, 2.63, 2.66, 2.69, 2.69, 2.69], "Ta": [2.75, 2.93, 2.97]}, "guest_Voronoi_volume_A3": 13.5, "largest_move_of_the_host_A": 0.51, "guest_Hirshfeld_moment_muB": 0.0, "segregation_energy_eV": -0.2}}, {"form": "in place of Cu, 3.2 Å from the plane", "such_places_per_nm2": 13.55, "r²SCAN": {"site_without_the_guest": {"neighbours": "12 Cu at a mean 2.53 Å", "Voronoi_volume_A3": 11.5}, "guest_to_neighbours_A": {"Cu": [2.56, 2.57, 2.58, 2.58, 2.59, 2.59, 2.59, 2.61, 2.61, 2.61, 2.63, 2.64]}, "guest_Voronoi_volume_A3": 12.4, "largest_move_of_the_host_A": 0.24, "guest_Bader_charge_e": 1.17, "guest_Hirshfeld_moment_muB": 0.0, "segregation_energy_eV": -0.05}}, {"form": "near a site of Cu, whose atom it has pushed into a hole, 1.2 Å from the plane", "such_places_per_nm2": 13.55, "r²SCAN": {"site_without_the_guest": {"neighbours": "9 Cu at a mean 2.54 Å and 3 Ta at a mean 2.93 Å", "Voronoi_volume_A3": 12.6}, "guest_off_that_site_A": 0.87, "guest_to_neighbours_A": {"Cu": [2.4, 2.44, 2.46, 2.5, 2.51, 2.6, 2.69, 2.7, 2.88], "Ta": [2.77, 2.91, 3.44]}, "guest_Voronoi_volume_A3": 13.1, "largest_move_of_the_host_but_for_the_pushed_atom_A": 0.9, "guest_Bader_charge_e": 0.91, "guest_Hirshfeld_moment_muB": 0.0, "segregation_energy_eV": 0.77}}, {"form": "near a site of Cu, whose atom it has pushed into a hole, 1.3 Å from the plane", "such_places_per_nm2": 13.55, "r²SCAN": {"site_without_the_guest": {"neighbours": "9 Cu at a mean 2.54 Å and 3 Ta at a mean 2.93 Å", "Voronoi_volume_A3": 12.6}, "guest_off_that_site_A": 0.72, "guest_to_neighbours_A": {"Cu": [2.43, 2.46, 2.46, 2.51, 2.52, 2.56, 2.69, 2.86, 2.91], "Ta": [2.88, 3.0, 3.13]}, "guest_Voronoi_volume_A3": 13.4, "largest_move_of_the_host_but_for_the_pushed_atom_A": 0.91, "guest_Bader_charge_e": 0.95, "guest_Hirshfeld_moment_muB": 0.0, "segregation_energy_eV": 0.78}}], "lowest_form": {"segregation_energy_eV": {"r²SCAN": -0.66, "PBEsol": -0.55, "RPBE": -0.7}, "agreement": "The methods agree on the sign. In r²SCAN, PBEsol and RPBE the interface binds the guest. They span 0.15 eV, or 21% of the largest."}, "cohesion": {"method": "The cell is parted between its two materials by 13 Å of vacuum, with a dipole correction, and relaxed. The change in the work of separation is the guest's energy on the faces less that in its lowest form at the interface (Rice and Wang's measure), so a positive one strengthens it and a negative one embrittles it. This is ideal brittle parting, with no plasticity, and it matters only as far as the guest gathers there. r²SCAN relaxed 5 of the potential's forms on the faces. The two materials stay joined at the cell's second interface.", "lab_check": "This sort missed its lab check, of the sign of a guest's effect on adhesion. With the guest in the lowest form that counted on either face, r²SCAN (in some cases r²SCAN+rVV10) had the right sign in 12 of 13 cases where it lowers a measured adhesion, and in 6 of 11 where it raises one (3 of 11 before we found values on oxides' faces unsound, and stopped counting them). With the guest kept on the wire's face those were 9 of 13 and 9 of 11. Most of the measurements are loose, and a bare face can be far more reactive than a real one.", "doubts": ["Some of these results are doubtful; see the notes after them."], "with_the_guest_on_the_face_of_the_wire": {"form": "in place of Cu, 1.9 Å beneath the outermost plane of the face of Cu", "r²SCAN": {"site_without_the_guest": {"neighbours": "12 Cu at a mean 2.52 Å", "Voronoi_volume_A3": 11.3}, "guest_to_neighbours_A": {"Cu": [2.55, 2.55, 2.55, 2.58, 2.58, 2.58, 2.58, 2.58, 2.58, 2.66, 2.66, 2.66]}, "guest_Voronoi_volume_A3": 12.3, "largest_move_of_the_host_A": 0.2, "guest_Bader_charge_e": 1.21, "guest_Hirshfeld_moment_muB": 0.0, "change_in_work_function_eV": -0.02, "segregation_energy_eV": -0.04}, "PBEsol": {"guest_Hirshfeld_moment_muB": 0.0}, "RPBE": {"guest_Hirshfeld_moment_muB": 0.0}, "change_in_work_of_separation_eV_per_guest": {"r²SCAN": 0.62, "PBEsol": 0.51, "RPBE": 0.66}, "at_this_coverage": {"r²SCAN": {"J_m2": 0.15, "percent_of_the_clean_work": 3.9}}, "agreement": "The methods agree on the sign. In r²SCAN, PBEsol and RPBE it raises the work of separation of the interface. They span 0.15 eV, or 23% of the largest."}, "with_the_guest_on_the_face_of_the_other_material": {"form": "added, 2.0 Å beyond the outermost plane of the face of TaN", "r²SCAN": {"guest_to_neighbours_A": {"Ta": [2.68, 2.68, 2.68]}, "largest_move_of_the_host_A": 0.04, "guest_Bader_charge_e": -0.31, "guest_Hirshfeld_moment_muB": 1.48, "change_in_work_function_eV": -1.27, "segregation_energy_eV": 0.09}, "PBEsol": {"guest_Hirshfeld_moment_muB": 1.02}, "RPBE": {"guest_Hirshfeld_moment_muB": 1.31}, "change_in_work_of_separation_eV_per_guest": {"r²SCAN": 0.75, "PBEsol": 1.31}, "at_this_coverage": {"r²SCAN": {"J_m2": 0.18, "percent_of_the_clean_work": 4.7}}}, "notes_on_the_results": {"doubts": ["In r²SCAN, on the faces, the cell without the guest is magnetic, which may be an artefact.", "The clean Cu parts more easily within itself, so this isn't where the joint would break, and its own atoms may also gain by staying on the other face."]}}, "structure": {"about": "The lowest form at the interface, relaxed in r²SCAN, in Å, from the guest outwards. The interface is normal to z.", "cell": [[7.585, 4.379, 0.0], [-7.585, 4.379, 0.0], [0.0, 0.0, 25.724]], "atoms": "Ta 0.00 0.00 0.00; Cu 1.25 2.14 0.05; Cu 1.22 0.65 -2.14; Cu 2.60 -0.23 0.03; Ta -0.57 -0.82 2.43; Cu -1.58 2.10 0.01; Cu 1.01 -2.42 -0.01; Cu -2.62 -0.25 0.00; Cu -1.42 0.63 -2.13; Cu -0.13 -1.58 -2.13; Cu -1.37 -2.29 0.08; Ta 1.97 0.69 2.34; Ta -0.50 2.13 2.33; Cu -0.13 2.75 -2.05; Cu 2.37 -1.59 -2.05; Cu -2.63 -1.60 -2.08; Ta 2.02 -2.22 2.33; N 0.31 0.68 3.82; Ta -3.06 0.70 2.34; Cu -0.04 4.08 0.04; Cu 3.58 2.06 -0.02; Cu 2.42 2.84 -2.09; Cu 3.70 0.63 -2.09; Cu -0.11 1.36 -4.16; Cu 1.15 -0.83 -4.16; Ta -0.54 -3.69 2.34; Cu -3.93 2.07 0.06; Ta -3.05 -2.24 2.33; N 0.33 -2.25 3.83; Cu -3.88 0.64 -2.09; Cu -1.38 -0.83 -4.16; N -2.25 -0.77 3.83; N 2.83 -0.78 3.81; N -2.21 2.14 3.80; Cu 2.44 1.38 -4.17; Cu 5.06 0.03 0.00; Cu -5.07 0.00 -0.01; Cu -2.65 1.38 -4.17; Ta 4.52 -0.79 2.34; Cu -0.11 -3.03 -4.17; N 2.84 2.14 3.81; N 0.31 3.60 3.80; Ta -0.54 -0.78 5.25; Cu 4.90 -1.53 -2.07; Cu 1.14 3.54 -4.14; Cu 3.66 -0.83 -4.14; Cu -1.38 3.54 -4.12; Ta 1.99 0.68 5.24; Ta -0.53 2.14 5.23; Cu -3.90 -0.83 -4.14; Ta 2.00 -2.24 5.23; Ta -3.07 0.68 5.23; N -4.75 0.68 3.80; Ta -5.60 -0.79 2.33; Cu -0.11 -0.09 -6.21; Ta -0.53 -3.70 5.23; Ta -3.07 -2.24 5.23; Cu 4.96 1.35 -4.14; N 5.36 0.68 3.80; Cu 6.26 0.62 -2.07; Cu 1.15 2.10 -6.21; Cu 2.42 -0.09 -6.21; Cu -1.38 2.10 -6.21; Cu 1.15 -2.28 -6.21; N 0.31 0.68 6.68; Cu -2.64 -0.08 -6.21; Cu -1.37 -2.28 -6.21; Cu -5.17 1.36 -4.13; Cu -6.44 0.58 -2.08; Ta 4.52 -0.78 5.23; N 0.31 -2.25 6.68; N -2.22 -0.78 6.68; N 2.84 -0.78 6.68; N -2.22 2.14 6.68; Cu 3.69 2.10 -6.21; Cu -0.12 4.28 -6.21; N 2.84 2.14 6.68; N 0.31 3.60 6.68; Cu -3.92 2.10 -6.21; Ta -5.59 -0.78 5.23; Cu 4.94 -0.09 -6.20; Cu -5.17 -0.09 -6.20; Ta -0.53 -0.78 8.13; N -4.75 0.68 6.68; Cu 1.14 0.65 -8.27; Ta 1.99 0.67 8.13; Cu -1.38 0.65 -8.27; Cu -0.11 -1.55 -8.26; Ta -0.54 2.13 8.13; N 5.36 0.68 6.68; Ta 1.99 -2.24 8.13; Ta -3.06 0.67 8.13; Cu -0.11 2.84 -8.27; Cu 2.42 -1.53 -8.27; Cu -2.64 -1.53 -8.27; Ta -0.53 -3.71 8.13; Ta -3.06 -2.24 8.13; Cu 2.42 2.83 -8.26; Cu 3.68 0.65 -8.27; Cu -2.64 2.83 -8.26; Cu -3.92 0.65 -8.26; Ta 4.52 -0.78 8.13; N 0.31 0.67 9.55; N 0.31 -2.25 9.55; N -2.22 -0.78 9.55; Ta -5.59 -0.78 8.13; N 2.83 -0.78 9.55; N -2.21 2.13 9.55; N 2.84 2.13 9.55; N 0.31 3.60 9.55; Cu 6.20 0.65 -8.26; Cu -0.13 1.43 -10.32; Cu 1.15 -0.80 -10.33; Cu -1.34 -0.80 -10.32; Cu -6.44 0.65 -8.26; Cu 2.39 1.36 -10.32; N -4.75 0.67 9.55; Cu -2.67 1.36 -10.32; Cu -0.14 -3.02 -10.32; N 5.36 0.67 9.55; Cu 1.19 3.57 -10.32; Cu 2.40 -2.95 -10.32; Cu 3.72 -0.81 -10.32; Cu -1.38 3.58 -10.33; Ta -0.55 -0.81 11.02; Cu -3.91 -0.80 -10.33; Ta 1.98 0.70 11.02; Ta -0.51 2.13 11.02; Ta 2.02 -2.25 11.02; Ta -3.08 0.70 11.02; Cu 4.93 1.43 -10.32; Ta -0.55 -3.68 11.02; Ta -3.04 -2.25 11.02; Ta 4.51 -0.81 11.02; Ta -5.60 -0.81 11.02; Cu -0.02 0.09 -12.39; Cu 0.98 -2.24 -12.39; Cu 2.50 -0.21 -12.39; Cu -2.56 -0.21 -12.39; Cu 1.15 2.13 -12.43; Cu -1.55 2.14 -12.39; Cu -1.38 -2.25 -12.43; Cu 3.51 2.14 -12.39; Cu -0.03 4.17 -12.39; Cu 3.68 -2.25 -12.43; Cu 5.03 0.09 -12.39; Cu -5.08 0.09 -12.39"}, "run_times": ["relaxations with the learned potential PET-MAD, which propose the guest's sites, 3 runs (108 to 147 atoms): 111 to 284 s each on 16 vCPUs (AMD EPYC, Intel Xeon).", "r²SCAN relaxation, 4 runs (108 to 109 atoms): 95 to 275 s each on 8 vCPUs (AMD EPYC).", "r²SCAN single point, with a search for lower electronic states, in the DFT code, 3 runs (108 to 147 atoms): 36 to 220 s each on one H200.", "r²SCAN single point, with a search for lower electronic states, in the DFT code (108 atoms): 426 s on 16 vCPUs (AMD EPYC).", "PBEsol stresses of the perfect crystal, for its lattice, in the DFT code (1 atoms): 4 s on 16 vCPUs (AMD EPYC).", "PBEsol single point, with a search for lower electronic states, in the DFT code, 3 runs (108 to 147 atoms): 542 to 1,269 s each on 16 vCPUs (AMD EPYC, Intel Xeon).", "PBEsol single point, with a search for lower electronic states, in the DFT code, 2 runs (108 to 147 atoms): 22 to 85 s each on one H200.", "RPBE stresses of the perfect crystal, for its lattice, in the DFT code (1 atoms): 5 s on 16 vCPUs (AMD EPYC).", "RPBE single point, with a search for lower electronic states, in the DFT code, 3 runs (108 to 147 atoms): 306 to 1,328 s each on 16 vCPUs (AMD EPYC, Intel Xeon).", "RPBE single point, with a search for lower electronic states, in the DFT code, 4 runs (108 to 148 atoms): 30 to 98 s each on one H100.", "r²SCAN relaxation, in which at least one calculation stopped for want of memory, 5 runs: 510 to 3,171 s each on 8 vCPUs (AMD EPYC, Intel Xeon).", "r²SCAN relaxation, 12 runs (147 to 148 atoms): 336 to 2,513 s each on 16 vCPUs (AMD EPYC, Intel Xeon).", "r²SCAN relaxation, in which at least one calculation stopped for want of memory, 6 runs: 546 to 1,606 s each on 16 vCPUs (AMD EPYC, Intel Xeon).", "r²SCAN relaxation, 6 runs (147 to 148 atoms): 315 to 1,533 s each on 32 vCPUs (AMD EPYC, Intel Xeon).", "r²SCAN single point, with a search for lower electronic states, in the DFT code, 6 runs (147 to 148 atoms): 625 to 1,879 s each on 32 vCPUs (AMD EPYC, AMD EPYC 9755, Intel Xeon).", "r²SCAN single point, with a search for lower electronic states, in the DFT code, in which at least one calculation stopped for want of memory (147 atoms): 4,611 s on 16 vCPUs (AMD EPYC).", "r²SCAN single point, with a search for lower electronic states, in the DFT code, 3 runs (147 to 148 atoms): 112 to 184 s each on one H100.", "PBEsol single point, with a search for lower electronic states, in the DFT code, 3 runs (147 to 148 atoms): 48 to 83 s each on one H100.", "RPBE single point, with a search for lower electronic states, in the DFT code (147 atoms): 85 s on one H200."]}